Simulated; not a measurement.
{"formula": "Tb2Rh3Si5", "space_group": "C2/c", "property": "plasma frequency and Fermi velocity", "method": {"name": "r²SCAN", "program": "Our DFT code and BoltzTraP2 26.3.1", "known_error": "In our tests on 28 metals, its plasma frequencies missed the measured ones by 13% in the median and were mostly too high, most of all in the magnets Fe and FeSn, at 1.7 and 2.6 times the measured."}, "notes": ["BoltzTraP2 interpolated the bands from 1455 irreducible k-points. The sums over the Fermi surface are at 300 K, without spin–orbit coupling. The plasma frequency is Drude's, unscreened. All electrons are taken to have one mean free path λ, which isn't calculated. Correlations that make electrons heavier are left out.", "The remaining notes are on the crystal's structure and ground state.", "Tb is calculated as trivalent, with its 4f electrons held in the core, so their moment and levels are left out. Its PAW file is pslibrary's, regenerated with an added f projector that was set by agreement with VASP."], "values": {"plasma_frequency_eV": 2.16, "rms_fermi_velocity_1e5_m_per_s": 2.68, "resistivity_times_mean_free_path_1e-16_ohm_m2": 33.4, "lowest_plasma_frequency_eV": 2.06, "highest_plasma_frequency_eV": 2.32, "resistivity_times_mean_free_path_along_best_axis_1e-16_ohm_m2": 28.0, "resistivity_times_mean_free_path_along_worst_axis_1e-16_ohm_m2": 44.4}, "structure": {"cell": {"a": 11.083, "b": 11.772, "c": 5.669, "beta": 118.29}, "sites": [["Tb", "8f", 0.2327, 0.1338, 0.2384], ["Rh", "4e", 0, 0.5021, 0.25], ["Rh", "8f", 0.1009, 0.1394, 0.6262], ["Si", "4e", 0, 0.0114, 0.25], ["Si", "4e", 0, 0.2757, 0.25], ["Si", "4e", 0, 0.7113, 0.25], ["Si", "8f", 0.1609, 0.3954, 0.1605]], "relaxed_in": "r²SCAN", "starting_structure": "a calculated one from the Materials Project"}, "ground_state": {"method": "r²SCAN", "program": "our DFT code", "energy_above_hull_meV_per_atom": 0, "magnetic_order_without_4f_moments": "none"}, "notes_on_the_results": {"notes": ["The plasma frequency is 2.32 eV along b, 2.10 at 4° from the normal to the ab plane and 2.06 at 4° from a, with a root mean square of 2.16. On their own k-mesh, these sums have 0.41 states per eV and atom at the Fermi level.", "The resistivity times λ is 28.0 × 10⁻¹⁶ Ω m² along b, 31.8 at 18° from [10−1] and 44.4 at 21° from [101], with a harmonic mean of 33.4."]}, "run_times": {"this_property": ["Our DFT code, r²SCAN single point with band energies, 8 runs (20 atoms, 144 k-points): from 24 s (bands at 73 k-points) to 76 s (bands at 727 k-points) on 16 vCPUs (AMD EPYC), summing to 6.7 min.", "BoltzTraP2, band interpolation and Boltzmann transport, 4 runs (20 atoms, 6 bands): from 3 s (73 irreducible k-points) to 9 s (1,455 irreducible k-points) on 4 vCPUs, summing to 18 s.", "Together these used 1.8 vCPU-hours."]}}